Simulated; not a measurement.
{"series": "Capture at the levels of Cu_Zr in monoclinic ZrO₂", "what_changes": "the charge", "about": "These values are gathered from the members' own records, and the series may have further members that aren't given here. A pair of members is compared in the methods that have both. The methods disagree on it if two put it in opposite orders, each by more than any stated margin, and it's otherwise too close to tell if one is within that margin. Signs are counted likewise. A percentage is null where the mean size is within the margin. Agreement between methods doesn't show that they're right.", "quantities": [{"quantity": "the level above the valence band, in eV", "methods_and_checks": ["DFT, in supercells of 120 to 224 sites, with the screened hybrid HSE06, r²SCAN with 1/ε∞ of exact exchange (DD-r²SCAN), the middle-range hybrid HISS and plain r²SCAN. Each has its own band edges and its own curves, along the line between the two charges' minima. A small v is a vacancy. HSE06's levels passed their lab check, missing 55 measured ones, mostly in Si, Ge and GaN, by 0.13 eV on average (10% of the gap), while HISS's and r²SCAN's failed it. HSE06's differences within a host missed by 0.14 eV, nearly their own mean size, its only three in oxides were about 0.4 eV too shallow, and no gate oxide or silicon nitride was checked."], "members": [{"member": "(+2/+1)", "note": "Its own record has further notes. The search for starts, in HSE06 or r²SCAN, met a state well under its own lowest Cu_Zr(+2), at this charge or another, in which the host had rearranged further or another defect had formed. That state wasn't taken as a start. The search for starts, in HSE06 or r²SCAN, met a state well under its own lowest Cu_Zr(+1), at this charge or another, in which the host had rearranged further or another defect had formed. That state wasn't taken as a start.", "HSE06": 0.3, "DD-r²SCAN": 0.7, "HISS": 0.8}, {"member": "(+1/0)", "note": "Its own record has further notes. The search for starts, in HSE06 or r²SCAN, met a state well under its own lowest Cu_Zr(+1), at this charge or another, in which the host had rearranged further or another defect had formed. That state wasn't taken as a start.", "HSE06": 0.5, "DD-r²SCAN": 0.92, "HISS": 1.02}, {"member": "(0/-1)", "note": "Its own record has further notes.", "HSE06": 1.08, "DD-r²SCAN": 1.49, "HISS": 1.64, "r²SCAN": 0.4}, {"member": "(-1/-2)", "note": "Its own record has further notes.", "HSE06": 1.41, "DD-r²SCAN": 1.67, "HISS": 1.67, "r²SCAN": 1.23}, {"member": "(-2/-3)", "HSE06": 4.14, "DD-r²SCAN": 4.71, "HISS": 4.76, "r²SCAN": 3.31}], "agreement": {"margin": 0.03, "all methods": {"on_each_member's_sign": {"agree": 5, "disagree": 0}, "on_each_pair's_order": {"agree": 9, "disagree": 0}}, "DD-r²SCAN against HSE06": {"on_each_member's_sign": {"agree": 5, "disagree": 0}, "on_each_pair's_order": {"agree": 10, "disagree": 0}, "mean_difference": 0.412, "mean_absolute_difference_as_percent_of_the_mean_size": 27.7, "mean_absolute_difference_in_changes_between_members_as_percent_of_their_mean_size": 7.5}, "HISS against HSE06": {"on_each_member's_sign": {"agree": 5, "disagree": 0}, "on_each_pair's_order": {"agree": 9, "disagree": 0}, "mean_difference": 0.492, "mean_absolute_difference_as_percent_of_the_mean_size": 33.1, "mean_absolute_difference_in_changes_between_members_as_percent_of_their_mean_size": 9.1}, "r²SCAN against HSE06": {"on_each_member's_sign": {"disagree": 0}, "on_each_pair's_order": {"disagree": 0}, "mean_difference": -0.563, "mean_absolute_difference_as_percent_of_the_mean_size": 25.5, "mean_absolute_difference_in_changes_between_members_as_percent_of_their_mean_size": 21.2}}}, {"quantity": "the mean of the two charges' relaxation energies, in eV", "methods_and_checks": ["DFT, in supercells of 120 to 224 sites, with the screened hybrid HSE06, r²SCAN with 1/ε∞ of exact exchange (DD-r²SCAN), the middle-range hybrid HISS and plain r²SCAN. Each has its own band edges and its own curves, along the line between the two charges' minima. A small v is a vacancy. These missed their lab check: 20 in HSE06, mostly in GaN, were too large by 0.17 eV on average (53% of their mean), as an offset and not a factor, though changes within a host were good to 28%."], "members": [{"member": "(+2/+1)", "note": "Its own record has further notes. HSE06's, DD-r²SCAN's and HISS's rest on an extended curve.", "HSE06": 1.13, "DD-r²SCAN": 1.26, "HISS": 1.4}, {"member": "(+1/0)", "note": "Its own record has further notes. HSE06's and DD-r²SCAN's rest on an extended curve. In HSE06 Cu_Zr(0) changes its electronic state on the way to the conduction band, probably as its remaining hole hops to the carrier's atom.", "HSE06": 0.99, "DD-r²SCAN": 1.08, "HISS": 1.18}, {"member": "(0/-1)", "note": "Its own record has further notes. HSE06's and r²SCAN's rest on an extended curve.", "HSE06": 1.37, "DD-r²SCAN": 1.41, "HISS": 1.54, "r²SCAN": 1.1}, {"member": "(-1/-2)", "note": "Its own record has further notes.", "HSE06": 1.12, "DD-r²SCAN": 1.16, "HISS": 1.29, "r²SCAN": 0.92}, {"member": "(-2/-3)", "HSE06": 1.1, "DD-r²SCAN": 1.1, "HISS": 1.2, "r²SCAN": 0.94}], "agreement": {"margin": 0.03, "all methods": {"on_each_member's_sign": {"agree": 5, "disagree": 0}, "on_each_pair's_order": {"agree": 6, "disagree": 0, "too_close_to_tell": 4}}, "DD-r²SCAN against HSE06": {"on_each_member's_sign": {"agree": 5, "disagree": 0}, "on_each_pair's_order": {"agree": 6, "disagree": 0, "too_close_to_tell": 4}, "mean_difference": 0.06, "mean_absolute_difference_as_percent_of_the_mean_size": 5.3, "mean_absolute_difference_in_changes_between_members_as_percent_of_their_mean_size": 39.2}, "HISS against HSE06": {"on_each_member's_sign": {"agree": 5, "disagree": 0}, "on_each_pair's_order": {"agree": 6, "disagree": 0, "too_close_to_tell": 4}, "mean_difference": 0.18, "mean_absolute_difference_as_percent_of_the_mean_size": 15.8, "mean_absolute_difference_in_changes_between_members_as_percent_of_their_mean_size": 45.6}, "r²SCAN against HSE06": {"on_each_member's_sign": {"disagree": 0}, "on_each_pair's_order": {"disagree": 0}, "mean_difference": -0.21, "mean_absolute_difference_as_percent_of_the_mean_size": 17.5, "mean_absolute_difference_in_changes_between_members_as_percent_of_their_mean_size": 40.7}}}, {"quantity": "the classical barrier to capturing an electron, in eV, where the level is in the gap and the curves give one under 2.5", "methods_and_checks": ["DFT, in supercells of 120 to 224 sites, with the screened hybrid HSE06, r²SCAN with 1/ε∞ of exact exchange (DD-r²SCAN), the middle-range hybrid HISS and plain r²SCAN. Each has its own band edges and its own curves, along the line between the two charges' minima. A small v is a vacancy. These missed their lab check: half of 16 in HSE06 were 0.12 to 2.3 eV where the measured activation energy is under 0.09, so a high one doesn't show that the real capture is slow."], "members": [{"member": "(+2/+1)", "note": "Its own record has further notes. HSE06's is over 2.5."}, {"member": "(+1/0)", "note": "Its own record has further notes. HSE06's is over 2.5. In HSE06 Cu_Zr(0) changes its electronic state on the way to the conduction band, probably as its remaining hole hops to the carrier's atom."}, {"member": "(0/-1)", "note": "Its own record has further notes. HSE06's and DD-r²SCAN's rest on an extended curve."}, {"member": "(-1/-2)", "note": "Its own record has further notes."}, {"member": "(-2/-3)", "HSE06": 0.0, "DD-r²SCAN": 0.01, "HISS": 0.01, "r²SCAN": 0.0}]}, {"quantity": "the classical barrier to capturing a hole, in eV, where the level is in the gap and the curves give one under 2.5", "methods_and_checks": ["DFT, in supercells of 120 to 224 sites, with the screened hybrid HSE06, r²SCAN with 1/ε∞ of exact exchange (DD-r²SCAN), the middle-range hybrid HISS and plain r²SCAN. Each has its own band edges and its own curves, along the line between the two charges' minima. A small v is a vacancy. These missed their lab check: half of 16 in HSE06 were 0.12 to 2.3 eV where the measured activation energy is under 0.09, so a high one doesn't show that the real capture is slow."], "members": [{"member": "(+2/+1)", "note": "Its own record has further notes. HSE06's, DD-r²SCAN's and HISS's rest on an extended curve.", "DD-r²SCAN": 0.05, "HISS": 0.06}, {"member": "(+1/0)", "note": "Its own record has further notes. HSE06's and DD-r²SCAN's rest on an extended curve.", "HSE06": 0.06, "DD-r²SCAN": 0.01, "HISS": 0.01}, {"member": "(0/-1)", "note": "Its own record has further notes. HSE06's, DD-r²SCAN's, HISS's and r²SCAN's rest on an extended curve.", "HSE06": 0.01, "DD-r²SCAN": 0.01, "HISS": 0.0, "r²SCAN": 0.08}, {"member": "(-1/-2)", "note": "Its own record has further notes.", "HSE06": 0.03, "DD-r²SCAN": 0.07, "HISS": 0.04, "r²SCAN": 0.04}, {"member": "(-2/-3)", "note": "HSE06's is over 2.5. r²SCAN's rests on an extended curve."}]}]}